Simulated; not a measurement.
{"formula": "SrPdSn2Si", "space_group": "I4mm", "property": "Mössbauer parameters", "of": {"nucleus": "119Sn"}, "method": {"name": "r²SCAN", "program": "dft", "known_error": "In our tests its isomer shifts missed 27 measured ones by 0.12 mm/s on average, and its splittings were typically a quarter off, and too large for tin(II)."}, "notes": ["The parameters are for atoms at rest. Velocities are for the γ ray of 23.87 keV. The splitting has the sign of eQVzz, for the excited level's tabulated quadrupole moment Q of −132 mb (Stone, IAEA, INDC(NDS)-0833, 2021).", "The isomer shift is against CaSnO₃ or SnO₂, from the density at the nucleus by a straight line that is fitted to the measured shifts of 27 sites. How well it ranks similar crystals hasn't been tested.", "Spin–orbit coupling is left out, which can move the gradients at and beside Sn. In our tests it moved some heavy elements' by next to nothing, and Bi's in Bi₂Se₃ by over half."], "structure": {"cell": {"a": 4.648, "c": 10.865}, "sites": [["Sr", "2a", 0, 0, 0], ["Pd", "2a", 0, 0, 0.3723], ["Sn", "4b", 0, 0.5, 0.2441], ["Si", "2a", 0, 0, 0.5887]], "relaxed_in": "r²SCAN", "starting_structure": "a calculated one from the Open Quantum Materials Database"}, "values": {"sites": {"Sn": {"isomer_shift_mm_per_s": 2.18, "quadrupole_splitting_mm_per_s": -1.36, "Vzz_1e21_V_per_m2": 15.6, "asymmetry": 0.6, "Vzz_axis": "at right angles to c"}}}, "ground_state": {"method": "r²SCAN", "program": "dft", "energy_above_hull_meV_per_atom": 32, "magnetic_order": "none"}, "notes_on_the_results": {"notes": ["By Löwdin's projections, Sn's valence shell holds 1.42 s and 2.58 p electrons, of which the p orbital along the axis of Vzz holds 0.72 electrons, and the two across it 0.93 each on average. These counts move charge from anions to cations, so they compare only between sites with like neighbours, and to about 0.03 electron. In our tests such counts followed large changes of a gradient, but not always those of about 10%. In a few test crystals an s electron was worth about +3.6 mm/s of shift, and a p electron −0.4."]}, "run_times": {"this_property": ["r²SCAN single point with electric field gradients (5 atoms, 3,888 k-points): 14 s on 16 vCPUs (AMD EPYC).", "r²SCAN single point with electric field gradients (5 atoms, 1,600 k-points): 23 s on 4 vCPUs (AMD EPYC).", "r²SCAN single point (5 atoms, 864 k-points): 21 s on 4 vCPUs (AMD EPYC).", "Together these used 6.7 vCPU-minutes."]}}